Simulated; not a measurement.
{"formula": "ZrV2Fe9", "space_group": "R-3m", "property": "Bader charges", "method": {"name": "r²SCAN, with Bader's analysis of the density", "program": "our DFT code", "known_error": "In our tests on over 100 crystals, our DFT code's and VASP's mean charges of an element differed by 0.01 e in the median, and by about 0.3 e at most, in perchlorates, where our DFT code's match a calculation with all the electrons."}, "notes": ["Sites are numbered by element in the order of the structure's list, and are given only where an element's atoms differ by 0.05 e or more.", "A Bader charge is not an oxidation state: in a salt it's usually smaller, and in an alloy it also counts how the atoms share the space.", "Our own script averages the atoms' charges, and gives any maximum of the density on a bond between two like atoms of a non-metal or metalloid to those atoms.", "Electrons between the atoms, as in an electride, count as an atom's unless the density has a maximum there.", "The remaining notes are on the crystal's structure and ground state.", "r²SCAN puts the magnetic metals Cr, Fe and Co too low in energy beside many of their compounds, so one that has been made can seem unstable, most of all where that element is among its competing phases.", "r²SCAN can give a metal moments that are too large, or that the real one lacks, and can choose the wrong order."], "structure": {"cell": {"a": 4.86, "c": 23.393}, "sites": [["Zr", "3a", 0, 0, 0], ["V", "6c", 0, 0, 0.1433], ["Fe", "3b", 0, 0, 0.5], ["Fe", "6c", 0, 0, 0.3328], ["Fe", "18h", 0.1659, 0.8341, 0.2473]], "relaxed_in": "r²SCAN", "starting_structure": "a calculated one from the Alexandria database"}, "values": {"mean_charges_e": {"Zr": 1.62, "V": 0.88, "Fe": -0.37}, "charges_of_unlike_sites_e": {"Fe1": -0.43, "Fe2": -0.38, "Fe3": -0.36}, "mean_basin_volumes_Å3": {"Zr": 14.1, "V": 12.2, "Fe": 13.4}}, "ground_state": {"method": "r²SCAN", "program": "our DFT code", "energy_above_hull_meV_per_atom": 105, "magnetic_order": "ferrimagnetic"}, "run_times": {"this_property": ["Our DFT code, r²SCAN single point with Bader charges (12 atoms, 500 k-points, spin-polarised): 44 s on 16 vCPUs (Intel Xeon)."]}}